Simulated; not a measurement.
{"formula": "Sr2InSbP", "space_group": "P2_1/m", "property": "Bader charges", "method": {"name": "r²SCAN+rVV10, with Bader's analysis of the density", "program": "our DFT code", "known_error": "In our tests on over 100 crystals, our DFT code's and VASP's mean charges of an element differed by 0.01 e in the median, and by about 0.3 e at most, in perchlorates, where our DFT code's match a calculation with all the electrons."}, "notes": ["A Bader charge is not an oxidation state: in a salt it's usually smaller, and in an alloy it also counts how the atoms share the space.", "Our own script averages the atoms' charges, and gives any maximum of the density on a bond between two like atoms of a non-metal or metalloid to those atoms.", "Electrons between the atoms, as in an electride, count as an atom's unless the density has a maximum there.", "The values leave out spin–orbit coupling."], "values": {"mean_charges_e": {"Sr": 1.42, "In": 0.11, "Sb": -1.27, "P": -1.68}, "mean_basin_volumes_Å3": {"Sr": 21.5, "In": 30.8, "Sb": 51.3, "P": 37.7}}, "structure": {"cell": {"a": 8.001, "b": 4.403, "c": 9.678, "beta": 107.35}, "sites": [["Sr", "2e", 0.1932, 0.25, 0.462], ["Sr", "2e", 0.1947, 0.25, 0.8958], ["In", "2e", 0.4942, 0.25, 0.2982], ["Sb", "2e", 0.7389, 0.25, 0.8195], ["P", "2e", 0.8127, 0.25, 0.3175]], "relaxed_in": "r²SCAN+rVV10", "starting_structure": "a calculated one from the Alexandria database"}, "ground_state": {"method": "r²SCAN+rVV10", "program": "our DFT code", "energy_above_hull_meV_per_atom": 121, "magnetic_order": "none"}, "run_times": {"this_property": ["Our DFT code, r²SCAN+rVV10 single point with Bader charges (10 atoms, 280 k-points): 16 s on 16 vCPUs (AMD EPYC)."]}}